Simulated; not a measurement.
{"formula": "KMnF3", "space_group": "I4/mcm", "property": "magnetic ordering temperature, exchange couplings and magnons", "method": {"name": "r²SCAN+U (U = 1.7 eV on Mn) fit to collinear orders' energies, with a classical Monte Carlo", "program": "The DFT code and UppASD 6.0.2", "known_error": "On oxides and fluorides with a U it was mostly too low, and came within a quarter of the measured ordering temperature for 7 of 9 in our first test but only 1 of 11 in a second, where it gave 0.1 to 2 times the measured one, and it was far too high for a ferromagnetic iodide."}, "notes": ["The couplings are from the energies of collinear orders, with the relaxed crystal held. 13 runs were made, in cells of up to 20 atoms. The k-meshes have 32 to 75 points.", "The magnons are from linear spin-wave theory without anisotropy.", "The Curie–Weiss temperature is much rougher than an ordering temperature, and can have the wrong sign where couplings compete.", "A coupling's neighbours are the number of such pairs that an atom of its first site has, on average.", "With the same couplings, quantum spins S would have mean-field and Curie–Weiss temperatures (S + 1)/S times as large as these classical ones.", "With a U the couplings and magnons may still be too strong. Classical spins order too low, which can hide that in the temperature.", "The remaining notes are on the crystal's structure and ground state.", "In our tests on five chlorides and bromides, the gap in r²SCAN with a U was up to 1.5 eV too narrow. We have tested no fluoride, whose gap may be several eV too narrow.", "r²SCAN+U can choose the wrong magnetic order, or give one to a crystal that really has none."], "values": {"neel_temperature_K": 81, "mean_field_temperature_K": 113, "curie_weiss_temperature_K": -122, "model_keeps_the_order": true, "magnon_bandwidth_meV": 12, "fastest_magnon_speed_km_per_s": 4.4, "mean_spins_with_what_they_induce_μB": {"Mn": 5.0}, "chief_couplings": [{"pair": "Mn–Mn", "distance_Å": 4.16, "neighbours": 4, "spins": "opposed", "J_meV": -4.96}, {"pair": "Mn–Mn", "distance_Å": 4.22, "neighbours": 2, "spins": "opposed", "J_meV": -5.23}, {"pair": "Mn–Mn", "distance_Å": 5.89, "neighbours": 4, "spins": "parallel", "J_meV": -0.07}, {"pair": "Mn–Mn", "distance_Å": 5.93, "neighbours": 8, "spins": "parallel", "J_meV": -0.09}, {"pair": "Mn–Mn", "distance_Å": 8.33, "neighbours": 4, "spins": "parallel", "J_meV": -0.04}]}, "measured": ["The measured magnetic order is antiferromagnetic, in a G-type pattern, at 85 K, by neutron diffraction, on a powder (Knight et al., Journal of Alloys and Compounds, 2020).", "The measured Néel temperature is 86.6 K, by photopyroelectric calorimetry, on a single crystal (Salazar et al., arXiv:1001.3572, 2010).", "A real order can be non-collinear, or repeat over a longer distance than any of the few arrangements that are calculated.", "Measured on KMnF3 (Pm-3m): Curie-Weiss temperature -158 K (single crystal, Curie-Weiss fit above 200 K, magnetic susceptibility).", "Measured on KMnF3 (Pm-3m): Curie-Weiss temperature -158 K."], "structure": {"cell": {"a": 5.89, "c": 8.446}, "sites": [["K", "4b", 0, 0.5, 0.25], ["Mn", "4c", 0, 0, 0], ["F", "4a", 0, 0, 0.25], ["F", "8h", 0.2126, 0.7126, 0]], "relaxed_in": "r²SCAN+U (U = 1.7 eV on Mn)", "starting_structure": "a calculated one from the Materials Project"}, "ground_state": {"method": "r²SCAN+U", "program": "dft", "energy_above_hull_meV_per_atom": 0, "magnetic_order": "antiferromagnetic"}, "notes_on_the_results": {"notes": ["They are fitted to E = −Σ J e·e over pairs of unit vectors, so a positive J favours parallel spins. There are 6 couplings, out to 8.3 Å, which take in those of longer bonds. Of the couplings, 1 is too small to tell from none, and taken as none. The fit misses the energies by 0.05 meV per spin, where those energies span 30 meV per spin.", "All of one atom's couplings add up to: Mn +29.2 meV. In such a sum each counts as positive where it favours this order. In the model, parallel spins lie 30 meV per spin above this order, with the structure held.", "In the model this order is stable against every small turn, so no spiral, canting or other order lies lower."]}, "run_times": {"this_property": ["r²SCAN+U single point, 12 runs (spin-polarised): from 7 s (10 atoms, 75 k-points) to 21 s (20 atoms, 32 k-points) on 4 vCPUs (AMD EPYC), summing to 2.7 min.", "r²SCAN+U single point (20 atoms, 32 k-points, spin-polarised): 10 s on 16 vCPUs (AMD EPYC).", "UppASD, classical Heisenberg Monte Carlo temperature scan with the model's ground state and spin waves (2 spins and 22 couplings per cell, supercells of some thousands of spins): 20 s on 16 vCPUs (AMD EPYC).", "Together these used 19 vCPU-minutes."]}}